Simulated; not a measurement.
{"formula": "Mg2Ru5AlP2", "space_group": "P4/mbm", "property": "Bader charges", "method": {"name": "r²SCAN, with Bader's analysis of the density", "program": "our DFT code", "known_error": "In our tests on over 100 crystals, our DFT code's and VASP's mean charges of an element differed by 0.01 e in the median, and by about 0.3 e at most, in perchlorates, where our DFT code's match a calculation with all the electrons."}, "notes": ["Sites are numbered by element in the order of the structure's list, and are given only where an element's atoms differ by 0.05 e or more.", "A Bader charge is not an oxidation state: in a salt it's usually smaller, and in an alloy it also counts how the atoms share the space.", "Our own script averages the atoms' charges, and gives any maximum of the density on a bond between two like atoms of a non-metal or metalloid to those atoms.", "Electrons between the atoms, as in an electride, count as an atom's unless the density has a maximum there."], "values": {"mean_charges_e": {"Mg": 1.64, "Ru": -0.86, "Al": 1.73, "P": -0.35}, "charges_of_unlike_sites_e": {"Ru1": -0.59, "Ru2": -0.93}, "mean_basin_volumes_Å3": {"Mg": 5.5, "Ru": 19.8, "Al": 6.7, "P": 12.7}}, "structure": {"cell": {"a": 9.661, "c": 3.049}, "sites": [["Mg", "4g", 0.1725, 0.6725, 0], ["Ru", "2c", 0, 0.5, 0.5], ["Ru", "8j", 0.0723, 0.2061, 0.5], ["Al", "2a", 0, 0, 0], ["P", "4g", 0.3691, 0.8691, 0]], "relaxed_in": "r²SCAN", "starting_structure": "a calculated one from the Alexandria database"}, "ground_state": {"method": "r²SCAN", "program": "our DFT code", "energy_above_hull_meV_per_atom": 33, "magnetic_order": "none"}, "run_times": {"this_property": ["Our DFT code, r²SCAN single point with Bader charges (20 atoms, 324 k-points): 29 s on 16 vCPUs (Intel Xeon)."]}}